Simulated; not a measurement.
{"formula": "Sb2Se3", "space_group": "R-3m", "property": "Raman spectrum", "method": {"name": "harmonic modes at Γ, from force constants by displacements in r²SCAN+rVV10, and Raman tensors by perturbation theory in r²SCAN, with Placzek's formula for a powder's areas at 532 nm and 300 K, off resonance", "program": "The DFT code, with our own scripts for the modes, their symmetries and their areas", "known_error": "In our tests on 40 insulators, half of 110 measured Raman lines were met within 1.4%, and nine in ten within 7%."}, "notes": ["Strongest means of largest area. Widths aren't calculated, and a narrow line may stand taller.", "The values leave out spin–orbit coupling.", "The remaining notes are on the crystal's structure and ground state.", "With spin–orbit coupling a gap in r²SCAN+rVV10 is usually too narrow, so it needn't be nearer the real one than the gap without."], "caution": "Some of these results are doubtful; see the notes after them.", "values": {"lines_allowed_by_symmetry": 4, "strongest_line_cm-1": null, "strongest_line_percent_of_area": null, "strongest_line_efficiency_1e-9_per_cm_per_sr": null, "total_efficiency_1e-9_per_cm_per_sr": null, "lines": [{"frequency_cm-1": 50, "symmetry": "Eg", "area_percent_of_strongest": null, "kinetic_energy_and_motion": "Sb 77%, Se 23%"}, {"frequency_cm-1": 87, "symmetry": "A1g", "area_percent_of_strongest": null, "kinetic_energy_and_motion": "Sb 51%, Se 49%"}, {"frequency_cm-1": 135, "symmetry": "Eg", "area_percent_of_strongest": null, "kinetic_energy_and_motion": "Se 77%, Sb 23%"}, {"frequency_cm-1": 210, "symmetry": "A1g", "area_percent_of_strongest": null, "kinetic_energy_and_motion": "Se 51%, Sb 49%"}], "optical_modes_by_where_symmetry_allows_them": {"Raman": "2A1g + 2Eg", "infrared": "2A2u + 2Eu"}, "mean_electronic_permittivity": null}, "structure": {"cell": {"a": 4.03, "c": 28.992}, "sites": [["Sb", "6c", 0, 0, 0.3981], ["Se", "3a", 0, 0, 0], ["Se", "6c", 0, 0, 0.2153]], "relaxed_in": "r²SCAN+rVV10", "starting_structure": "a calculated one from the Open Quantum Materials Database"}, "ground_state": {"method": "r²SCAN+rVV10", "program": "dft", "energy_above_hull_meV_per_atom": 17, "magnetic_order": "none"}, "notes_on_the_results": {"notes": ["In r²SCAN+rVV10 the crystal has almost no gap, so any laser would be in resonance.", "In r²SCAN+rVV10 the least direct gap is only 0.15 eV, under our limit of 0.7 eV, below which a response of third order depends strongly on the gap, and may not be converged. So the lines' areas, the permittivity and any longitudinal frequency are unsettled, and nothing that rests on them counts as a value.", "By the unsettled areas, the line of largest area, at 135 cm⁻¹ and of symmetry Eg, has an efficiency of 526910 × 10⁻⁹ per cm and steradian, and 55% of the area of all the lines. Together, they have 964298 × 10⁻⁹ per cm and steradian.", "For the three strongest lines by the unsettled areas, the sites with at least 15% of the kinetic energy are: Se2 (77%) and Sb (23%) in the Eg line at 135 cm⁻¹; Se2 (51%) and Sb (49%) in the A1g line at 210 cm⁻¹; Sb (51%) and Se2 (49%) in the A1g line at 87 cm⁻¹. An element's sites are numbered in the structure's order.", "With a least direct gap of only 0.15 eV in r²SCAN+rVV10, the Raman strengths are rough, and in our test a gap of 1.2 eV gave ZnO the wrong strongest line. They grow fast as a gap narrows, so any error in the gap shows in them, and a laser of 2.33 eV that is near the real gap, or above it, gives other strengths, by resonance.", "A separate calculation of its harmonic spectrum, by frozen waves, found no imaginary mode at its own wavevectors.", "The remaining notes are on the crystal's structure and ground state.", "The crystal lies 17 meV per atom above another structure of this formula, a measured one (COD 1537807) in space group Pnma, whose strongest bonds, judged by their lengths, form chains.", "In r²SCAN+rVV10, a gap as narrow as this crystal's is often half the real one, or less."]}, "run_times": {"this_property": ["r²SCAN+rVV10 finite-difference Γ-point phonons with their ground state (5 atoms, 392 k-points): 16 s on 16 vCPUs (AMD EPYC).", "r²SCAN+rVV10 finite-difference Γ-point phonons with their ground state (5 atoms, 1,250 k-points): 78 s on 16 vCPUs (Intel Xeon).", "r²SCAN DFPT Raman tensors and χ⁽²⁾ with their ground state (5 atoms, 6×6×6 k-mesh, 18×18×18 k-mesh for the density and further k-points of its own for the field's response): 7.0 min on 16 vCPUs (Intel Xeon).", "Together these used 2.3 vCPU-hours."]}}